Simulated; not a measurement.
{"formula": "La2SiAt2", "space_group": "P-3m1", "property": "one free layer's structure and bands, and the energy to peel it off the crystal", "method": {"name": "r²SCAN+rVV10, with HSE06 for the gap that is marked so", "program": "dft", "known_error": "In our tests its exfoliation energies lay within the wide scatter of measurements for three crystals and 35% under the one measurement for a fourth, the gaps of 11 monolayers were on average a fifth narrower than tunnelling spectra give on a substrate (which itself narrows them), and the ionisation energies of three dichalcogenides were within 0.15 eV of the usual values on a substrate, so that with the narrow gaps their affinities came out 0.4 to 0.6 eV too large, while wide-gap BN's ionisation energy was 1.5 eV too small. Those tests were all without HSE06."}, "notes": ["The layer's other figures leave out spin–orbit coupling.", "The layer was relaxed with about 14 Å of vacuum between its images, keeping its symmetry, and wasn't tested for distortions or unstable vibrations. Its cell is converged to about 0.3% by its stress, with any steps made between relaxations in fixed cells.", "The space group and the ground state are the bulk crystal's, as are the sizes of the errors in the later notes, though their warnings about the method hold for the layer too.", "The remaining notes are on the crystal's structure and ground state.", "Nearly all the compounds of At from which the hull is built are copies of like elements' compounds, so a missing competing phase is likelier than usual.", "Spin–orbit coupling, left out unless a result names it, is strong in At. In our r²SCAN tests it raised four astatides' formation energies by 0.2 eV per At atom, lowered KAtF₄'s by as much, and narrowed the astatides' gaps by up to 0.9 eV.", "The ground state's two gaps alone don't show whether spin–orbit coupling has inverted the bands.", "With spin–orbit coupling a gap in r²SCAN+rVV10 is usually too narrow, unless the bands are inverted, so it needn't be nearer the real one than the gap without."], "caution": "Some of these results are doubtful; see the notes after them.", "values": {"exfoliation_energy_meV_per_Å2": 13.8, "exfoliation_energy_meV_per_atom": 48, "exfoliation_energy_from_a_better_stacking_meV_per_Å2": 14.3, "layer_band_gap_eV": 0.52, "layer_gap_is_direct": null, "layer_least_direct_gap_eV": 0.53, "layer_least_direct_gap_at": "M", "layer_band_gap_hse06_eV": 0.64, "layer_band_gap_with_spin_orbit_eV": 0.31, "layer_ionisation_energy_eV": 4.93, "layer_electron_affinity_eV": 4.41, "layer_magnetic_order": "none", "layer_thickness_between_outermost_nuclei_Å": 7.72, "layer_strain_when_freed_percent": 0.0, "layer_spacing_in_the_crystal_Å": 11.18, "shortest_contact_between_layers_Å": 4.32}, "structure": {"free_layer": {"layer_group_in_its_standard_setting": "p-3m1", "cell": {"a": 4.482, "b": 4.482, "gamma": 120.0}, "columns": ["element", "x", "y", "height_Å"], "atoms": [["La", 0.3333, 0.6667, -1.67], ["La", 0.6667, 0.3333, 1.67], ["Si", 0.0, 0.0, 0.0], ["At", 0.6667, 0.3333, -3.858], ["At", 0.3333, 0.6667, 3.858]], "relaxed_in": "r²SCAN+rVV10"}, "bulk_crystal": {"cell": {"a": 4.482, "c": 11.177}, "sites": [["La", "2d", "1/3", "2/3", 0.1494], ["Si", "1a", 0, 0, 0], ["At", "2d", "1/3", "2/3", 0.6548]], "relaxed_in": "r²SCAN+rVV10", "starting_structure": "a guess, made by putting other elements into another crystal's structure, with its cell estimated from like compounds, by learned potentials and a fit to DFT's volumes"}}, "ground_state": {"method": "r²SCAN+rVV10", "program": "dft", "energy_above_hull_meV_per_atom": 7, "magnetic_order": "none"}, "notes_on_the_results": {"notes": ["By an estimate from runs of rigid layers, the crystal would gain 0.5 meV/Å² by sliding its layers to another stacking.", "The layer's gap comes out indirect, with its valence top at Γ and its conduction bottom at M, but by under 0.1 eV, too little for the method to settle.", "In HSE06, by the DFT code, at the same positions and without spin–orbit coupling, the layer's gap is 0.64 eV, direct or nearly so. The crystal's gap in HSE06 is 0.57 eV.", "In the DFT code's r²SCAN+rVV10, the layer's gap is 0.31 eV with spin–orbit coupling and 0.52 eV without. The gaps alone don't show whether it has inverted the bands.", "The shortest contact between the crystal's layers is At–At, which may be partly a chemical bond, unlike those in the van der Waals crystals of our tests.", "The remaining notes are on the crystal's structure and ground state.", "In r²SCAN+rVV10, a gap as narrow as this crystal's is often half the real one, or less."]}, "run_times": {"this_property": ["r²SCAN+rVV10 single point, 7 runs (5 atoms): from 14 s (49 k-points, cell with vacuum) to 53 s (196 k-points) on 4 vCPUs (Intel Xeon), summing to 3.4 min.", "r²SCAN+rVV10 relaxation in a fixed cell, 2 runs (5 atoms, 49 k-points, cell with vacuum): 24 s (2 steps) and 36 s (3 steps) on 4 vCPUs (Intel Xeon).", "r²SCAN+rVV10 single point with band energies, 4 runs (5 atoms, 49 k-points, cell with vacuum): from 20 s (bands at 16 k-points) to 31 s (bands at 39 k-points) on 4 vCPUs (Intel Xeon), summing to 1.8 min.", "HSE06 single point with band energies (5 atoms, 36 k-points, bands at 2 k-points, cell with vacuum): 24 s on 16 vCPUs (AMD EPYC).", "HSE06 single point (5 atoms, 72 k-points): 27 s on 16 vCPUs (Intel Xeon).", "r²SCAN+rVV10+SOC single point with band energies, 2 runs (5 atoms, 36 k-points, cell with vacuum): 15 s (bands at 8 k-points) and 5.8 min (with a search for the band edges over many further k-points) on 16 vCPUs.", "Together these used 2.3 vCPU-hours."]}}